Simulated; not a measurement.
{"formula": "Hf0.625Nb0.375O2", "space_group": "P2_1/c", "property": "random alloy", "of": {"alloy": "Hf1-xNbxO2", "x": 0.375}, "method": {"name": "r²SCAN on a special quasirandom cell of 48 atoms, at 0 K and without the entropy of mixing; the gap is HSE06's without spin–orbit coupling, from that cell's highest filled level to its lowest empty one", "program": "The DFT code, and icet 4.0 for the arrangement", "known_error": "In our one test on a magnet of a 4d or 5d metal HSE06's gap was about 2 eV wider than the measured one, and in 44 magnetic insulators of 3d metals it missed by 0.7 eV on average."}, "notes": ["The gap is that of one small arrangement, whose outermost levels may lie on a few atoms, so it can differ in a larger cell.", "Without a U, r²SCAN's gap in a compound with moments on an open d shell can be several times too narrow, or missing.", "HSE06 can hold up the moments of an open d shell, and open a false gap in a compound that is really a metal, or make a real gap far too wide.", "r²SCAN can choose the wrong magnetic order for an end member, or give one to a crystal that really has none.", "The distances are means over each shared site's 7 nearest atoms.", "The formation energy is relative to bcc Nb, hcp Hf and O₂ molecules.", "Our list of phases has no other structure of this formula, so none was compared."], "values": {"band_gap_eV": 1.36, "mixing_energy_meV_per_atom": 22.5, "interaction_parameter_eV_per_shared_site": 0.288, "formation_energy_eV_per_atom": -3.381, "net_spin_moment_μB_per_atom": null, "mean_sizes_of_spin_moments_in_atomic_spheres_μB": {"Nb": 0.42}, "density_g_per_cm3": 8.7, "volume_Å3_per_atom": 11.36, "volume_above_vegards_law_percent": 0.7, "mean_nearest_neighbour_distances_Å": {"Hf–O": 2.14, "Nb–O": 2.12}}, "structure": {"cell": {"a": 5.088, "b": 5.119, "c": 5.323, "beta": 100.62}, "sites": [[{"Hf": 0.625, "Nb": 0.375}, "4e", 0.2219, 0.0461, 0.2923], ["O", "4e", 0.0555, 0.7452, 0.5207], ["O", "4e", 0.436, 0.1788, 0.644]], "relaxed_in": "r²SCAN", "starting_structure": "one between the relaxed HfO2 and NbO2, both begun in the structure of HfO2, which is a measured one from the Crystallography Open Database"}, "ground_state": {"method": "r²SCAN", "program": "dft", "energy_above_hull_meV_per_atom": 42}, "notes_on_the_results": {"notes": ["Among measured and predicted phases the hull is of HfO2 (P2_1/c) and NbO2 (I4_1/a), and lies 20 meV per atom below the end members in this structure, from which the mixing energy is taken.", "The cell's spins were started in the antiferromagnetic order that was found for NbO2. No other start was tried, so a lower state may exist, and a real alloy's spins may be disordered. The mixing energy is taken from each end member's own lowest state, which for HfO2 has no moments.", "The cell's net moment of 0.04 μB per atom doesn't count as a value, since it depends on how this one arrangement shares the atoms between the two directions of spin.", "The structure is the supercell's average, in HfO2's symmetry, and the atoms lie up to 0.07 Å from its sites. A learned potential took the relaxation's first steps, and DFT finished it."]}, "run_times": {"this_property": ["r²SCAN single point, 10 runs (12 atoms): from 4 s (48 k-points) to 80 s (80 k-points, spin-polarised) on 4 vCPUs, summing to 3.9 min.", "r²SCAN single point, 13 runs: from 12 s (24 atoms, 72 k-points, spin-polarised, light settings) to 27 min (48 atoms, 180 k-points, spin-polarised) on 16 vCPUs, summing to 35 min.", "r²SCAN relaxation (12 atoms, 72 k-points, 7 steps): 47 s on 4 vCPUs (AMD EPYC).", "r²SCAN relaxation, 3 runs: from 54 s (12 atoms, 288 k-points, 9 steps) to 42 min (48 atoms, 80 k-points, spin-polarised, 6 steps) on 16 vCPUs (AMD EPYC), summing to 48 min.", "r²SCAN single point with band energies, 6 runs: from 6 s (12 atoms, 72 k-points, bands at 147 k-points) to 56 min (48 atoms, 180 k-points, bands at 29 k-points, spin-polarised) on 16 vCPUs, summing to 1.9 h.", "r²SCAN single point with band energies, 3 runs (12 atoms, 72 k-points): from 7 s (bands at 10 k-points) to 12 s (bands at 11 k-points) on 4 vCPUs (AMD EPYC), summing to 26 s.", "r²SCAN+SOC single point with band energies (12 atoms, 48 k-points, bands at 15 k-points): 19 s on 16 vCPUs (AMD EPYC).", "The learned potential PET-MAD, first guess at the structure, which DFT may not use (12 atoms): 17 s on 4 vCPUs (AMD EPYC).", "The learned potential PET-OMat, relaxations of the shaken end members, with the choice of their supercell (48 atoms): 34 s on 4 vCPUs (AMD EPYC).", "icet and the learned potential PET-OMat, search for a special quasirandom structure, and its relaxation to start DFT from (48 atoms): 34 s on 4 vCPUs (AMD EPYC).", "r²SCAN relaxation, unconverged (48 atoms, 80 k-points, spin-polarised, 6 steps): 57 min on 16 vCPUs (AMD EPYC).", "HSE06 single point (48 atoms, 18 k-points, spin-polarised): 22 min on 32 vCPUs (AMD EPYC).", "Together these used 80 vCPU-hours.", "Of these, the runs added for a random alloy's supercell used 80 vCPU-hours.", "Its runs, timed or not, include those on its pure end members."]}}